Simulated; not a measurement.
{"formula": "La2YS3", "space_group": "P-3m1", "property": "relaxed structure and formation energy", "method": {"name": "r²SCAN", "program": "dft", "known_error": "On compounds other than oxides and halides in our tests, it missed measured formation enthalpies by 0.06 eV per atom and volumes by 1.6% on average. Its competing phases and elements may have used one too. Put on one zero, their energies agreed within 0.13 meV per atom in nine of ten, but about one magnetic run in fifty ended in another state."}, "notes": ["A learned potential took the relaxation's first steps, and DFT finished it. No distortion of lower symmetry was looked for, except any that an order of spins or orbitals brings, so the crystal may be unstable against one.", "The hull is built from a list of measured and predicted phases of these elements, in the same method. Most of those were relaxed by a learned potential and then loosely by DFT, which in a few left the potential's cell as it was.", "In our tests the cohesive energies of 22 transition metals missed by 0.4 eV per atom on average, and a compound carries its elements' errors in proportion.", "The states at the Fermi level are averaged over about 0.1 eV.", "A label such as S1 counts that element's sites, in the structure's order.", "The formation energy is relative to double hcp La, hcp Y (ferromagnetic in r²SCAN, unlike the real metal; the moments lower that metal by about 40 meV per Y atom) and orthorhombic S₈.", "Our list of phases has no other structure of this formula, so none was compared."], "values": {"formation_energy_eV_per_atom": -2.378, "energy_above_hull_meV_per_atom": 3, "cohesive_energy_eV_per_atom": 5.85, "band_gap_eV": 0.0, "states_at_fermi_level_per_eV_per_atom": 0.53, "unenhanced_sommerfeld_coefficient_mJ_per_K2_per_mol_of_atoms": 1.25, "density_g_per_cm3": 5.34, "volume_Å3_per_atom": 23.98, "magnetic_order": "none", "dimensions_of_bonding": 3, "is_polar": false, "nearest_neighbours_Å": {"Y–S": 2.79, "La–S": 2.91}, "neighbours": {"La": "6 S (3 at 2.91 and 3 at 2.96 Å) [LaS₆ octahedron]", "Y": "6 S at 2.79 Å [YS₆ octahedron, angles 86 to 94°]", "S1": "6 La at 2.91 Å", "S2": "3 Y at 2.79 Å and 3 La at 2.96 Å"}, "lowest_mixture_of_other_formulas": [{"formula": "LaYS2", "space_group": "R-3m", "share_of_atoms": 0.667, "formation_energy_eV_per_atom": -2.354, "structure_is_by_analogy": true}, {"formula": "LaS", "space_group": "Fm-3m", "share_of_atoms": 0.333, "formation_energy_eV_per_atom": -2.435, "structure_is_from": "the Materials Project"}], "energy_above_that_mixture_meV_per_atom": 3}, "structure": {"cell": {"a": 4.062, "c": 10.072}, "sites": [["La", "2d", "1/3", "2/3", 0.3288], ["Y", "1a", 0, 0, 0], ["S", "1b", 0, 0, 0.5], ["S", "2d", "1/3", "2/3", 0.8504]], "relaxed_in": "r²SCAN", "before_relaxation": {"source": "a calculated one from the Open Quantum Materials Database", "space_group": "P-3m1", "cell": {"a": 4.056, "c": 10.066}, "sites": [["La", "2d", "1/3", "2/3", 0.3289], ["Y", "1a", 0, 0, 0], ["S", "1b", 0, 0, 0.5], ["S", "2d", "1/3", "2/3", 0.8493]]}}, "notes_on_the_results": {"notes": ["Through its 6 S, La shares edges with 9 La and 3 Y, and corners with 3 La (La–S–La 180°) and 3 Y. Through its 6 S, Y shares edges with 6 La and 6 Y, and corners with 6 La.", "The relaxed crystal is itself among the listed phases, one from OQMD.", "No lower state came from starting with parallel or opposed spins."]}, "run_times": {"relaxation_and_ground_state": ["The learned potential PET-MAD, first guess at the structure, which DFT may not use (6 atoms): 15 s on 4 vCPUs (AMD EPYC).", "r²SCAN single point, 10 runs: from 6 s (6 atoms, 288 k-points, light settings) to 16 s (12 atoms, 144 k-points, spin-polarised, light settings) on 4 vCPUs (AMD EPYC), summing to 1.8 min.", "r²SCAN single point, 2 runs (12 atoms, 144 k-points, spin-polarised, light settings): 8 to 14 s each on 16 vCPUs (AMD EPYC).", "r²SCAN relaxation (6 atoms, 243 k-points, 5 steps): 9 s on 4 vCPUs (AMD EPYC).", "r²SCAN relaxation (6 atoms, 576 k-points, 5 steps): 9 s on 16 vCPUs (AMD EPYC).", "r²SCAN single point with band energies (6 atoms, 400 k-points, bands at 206 k-points): 17 s on 4 vCPUs (AMD EPYC).", "Together these used 18 vCPU-minutes."]}}